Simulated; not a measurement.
{"formula": "CoPdAs", "space_group": "P4/nmm", "property": "optical response and colour of a metal", "method": {"name": "r²SCAN", "program": "dft", "known_error": "In our tests on 21 metals, its reflectance near 633 nm missed the measured one by 4 percentage points in the median, but by 19 to 28 in copper, TiN and AuAl₂, and in an earlier test by 38 in VN."}, "notes": ["The spectrum is that of independent particles, without local fields or spin–orbit coupling. The free electrons' damping isn't calculated, but taken as 0.1 eV. The transitions between bands are smeared by 0.1 eV, and their lifetimes, which would smooth peaks and dips, are left out.", "A reflectance is a flat surface's at normal incidence, and the colour is that of its mirror reflection in daylight. They and ε are means over polarisations. The film is free-standing and has that mean ε, and the sunlight is AM1.5G. The sphere is far smaller than the wavelength, and a value for a range is a mean over photon energy. The dip is the lowest clear local minimum from 390 to 750 nm, and its place is only rough.", "The lowest plasmon is taken as the first energy at which ε₁ rises through zero with an ε₂ under 2, or under 5 if that zero is sharp. The strongest peak of energy loss can lie far higher. Over 8 eV ε₁ often grazes zero, so the plasmon can be many eV wide, and another zero could have counted. Its energy hasn't been tested against measurement."], "caution": "The crystal's structure or ground state is in some doubt; see the notes after the results.", "structure": {"origin_choice": 2, "cell": {"a": 3.682, "c": 6.063}, "sites": [["Co", "2a", 0.75, 0.25, 0], ["Pd", "2c", 0.25, 0.25, 0.3675], ["As", "2c", 0.25, 0.25, 0.7713]], "relaxed_in": "r²SCAN", "starting_structure": "a calculated one from the Open Quantum Materials Database"}, "values": {"unscreened_plasma_energy_of_free_electrons_eV": 2.74, "least_unscreened_plasma_energy_over_polarisations_eV": 2.33, "polarisation_of_plasmon_and_onset": "across c", "lowest_plasmon_eV": 17.75, "interband_onset_eV": null, "reflectance_percent": {"450 nm": 46, "550 nm": 49, "633 nm": 50, "650 nm": 51}, "permittivity_at_633_nm": {"ε1": 3.0, "ε2": 18}, "dip_in_reflectance": {"wavelength_nm": 400, "reflectance_percent": 43}, "interband_ε2": {"0.5 eV": 36, "0.75 eV": 38, "1 eV": 33, "1.25 eV": 32, "1.5 eV": 28, "2 eV": 18, "3 eV": 13, "5 eV": 6.7}, "colour_CIELAB": {"L*": 75, "a*": 2, "b*": 3, "C*": 3}, "sunlight_absorbed_by_an_opaque_piece_percent": 47, "daylight_through_a_10_nm_film_percent": 27, "width_of_hyperbolic_range_eV": 0.0, "absorption_of_a_small_sphere_in_water_um2_per_um3": {"400 to 700 nm": 15, "700 to 1350 nm": 4.8}, "mean_interband_ε2_from_800_to_2500_nm": 34}, "ground_state": {"method": "r²SCAN", "program": "dft", "energy_above_hull_meV_per_atom": 0, "magnetic_order": "none"}, "notes_on_the_results": {"notes": ["The free electrons' plasma energy is 2.74 eV (2.9 across c and 2.3 along c). The plasmon is given for light polarised across c, where the crystal conducts best. That polarisation's ε₁ first rises through zero at 0.42 eV, but with an ε₂ of 49 that is too damped to count as a plasmon. The lowest zero that is sharp, or has little loss, is the plasmon at 17.75 eV.", "Up to 8 eV, the mean ε₂ of the transitions between bands has local peaks of 38 at 0.7 eV and 7.0 at 6.2 eV. For light polarised across c, the ε₂ of the transitions between bands is already over 1 at 0.3 eV, the lowest energy that is looked at, so no onset is given. A clear window, in which it stays under 1 just above the plasmon, is looked for only where the plasmon lies under 5 eV.", "At 633 nm, by axis, ε is 5.0 + 19i across c and −1.2 + 16i along c. Depending on the polarisation, it reflects 49% across c and 52% along c, a contrast of 3 points.", "The absorption of a small sphere of it in water has no strong, clear peak between 0.5 and 5 eV, but rises to 64 μm² per μm³ by 5 eV. The sphere's plasmon needs ε₁ near −3.5 and a small ε₂.", "From 3.27 eV to 4.45 eV, ε₁ is negative for one polarisation and positive for another, and that is the widest of several such stretches. But to count as hyperbolic it has to be larger in size than ε₂ in both, and no such range is 0.05 eV wide. Within that stretch it comes nearest at 3.80 eV, where ε is −2.4 + 10i across c and 5.4 + 10i along c.", "The remaining notes are on the crystal's structure and ground state.", "Learned potentials relaxed some other structures of this formula and put them higher, and DFT didn't calculate them, so one may still be lower."]}, "run_times": {"this_property": ["r²SCAN single point with independent-particle optics (6 atoms, 720 k-points, 47 empty bands): 28 min on 4 vCPUs (AMD EPYC)."]}}